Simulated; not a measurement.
{"formula": "PtSi", "space_group": "Pnma", "property": "relaxed structure and ground state", "method": {"name": "r²SCAN", "program": "dft", "spin_orbit_shift_from": {"band gap": "r²SCAN+SOC", "formation energy": "r²SCAN+SOC"}, "in_general": "The crystal is relaxed with density functional theory in a plane-wave PAW code, using r²SCAN, a meta-GGA functional, with spin. DFT starts from a learned potential's guess (PET-MAD or PET-OMat) where that lies near the starting structure, and from the starting structure too where the guess goes far. A few collinear magnetic orders are tried wherever a moment survives, and the relaxation keeps the starting symmetry unless such an order lowers it. All this is at 0 K, for perfectly ordered crystals, without zero-point energy, spin–orbit coupling, a Hubbard U or long-range dispersion forces."}, "structure": {"cell": {"a": 5.616, "b": 3.61, "c": 5.95}, "sites": [["Pt", "4c", 0.0069, 0.25, 0.1938], ["Si", "4c", 0.3223, 0.25, 0.9176]], "relaxed_in": "r²SCAN", "starting_structure": "a measured one from the Crystallography Open Database", "before_relaxation": {"space_group": "Pnma", "cell": {"a": 5.577, "b": 3.587, "c": 5.916}, "sites": [["Pt", "4c", 0.0044, 0.25, 0.1922], ["Si", "4c", 0.323, 0.25, 0.917]]}}, "values": {"volume_Å3_per_atom": 15.08, "density_g_per_cm3": 12.29, "formation_energy_eV_per_atom": -0.69, "cohesive_energy_eV_per_atom": 5.86, "band_gap_eV": 0.0, "formation_energy_with_spin_orbit_eV_per_atom": -0.665, "band_gap_with_spin_orbit_eV": 0.0, "magnetic_order": "none"}, "measured": ["Measured at an unlisted temperature: a = 5.577 Å, b = 3.587 Å and c = 5.916 Å (Graeber et al., Acta Crystallographica B 29, 1991, 1973; COD 2106969). The relaxed volume is 1.9% larger. In the measured cell, the relaxed fractional coordinates put every atom within 0.02 Å of its measured place."], "notes_on_the_results": {"notes": ["Relaxed PtSi: space group Pnma, 8 atoms in the primitive cell, 15.08 Å³ per atom, 12.29 g/cm³", "Neighbours: Pt has 6 Si at 2.42 to 2.67 Å and 4 Pt (2 at 2.89 and 2 at 2.93 Å). Si has 6 Pt at 2.42 to 2.67 Å and 2 Si at 2.86 Å.", "Formation energy: −0.690 eV per atom, from fcc Pt (space group Fm-3m) and Si (space group Fd-3m).", "Cohesive energy: 5.86 eV per atom, from free atoms. The elements' own are Pt 5.68, Si 4.67. The calculated values leave out spin–orbit coupling, which lowers the cohesive energy of this crystal by 0.30 eV per atom, to 5.56. That estimate combines the change in its formation energy with those in the elements' own cohesive energies.", "Magnetism: no moments. No lower state came from starting with parallel spins.", "Band gap (r²SCAN): none, so it is a metal. Its electrons could fill whole bands, but these overlap the next by at least 1.67 eV. The density of states at the Fermi level, averaged over about 0.1 eV, is 0.22 per eV per atom.", "In r²SCAN it is a metal with spin–orbit coupling and without it. The coupling raises the density of states at the Fermi level by 0.01 per eV per atom, to 0.23.", "In r²SCAN the coupling raises the formation energy by 0.025 eV per atom, to −0.665."]}, "run_times": {"this_calculation": ["r²SCAN single point, 5 runs (8 atoms): from 7 s (72 k-points, spin-polarised) to 14 s (756 k-points) on 4 vCPUs (Intel Xeon), summing to 53 s.", "r²SCAN relaxation, 2 runs (8 atoms): 12 s (756 k-points, 5 steps) and 13 s (320 k-points, 6 steps) on 16 vCPUs (Intel Xeon).", "r²SCAN single point with band energies (8 atoms, 400 k-points, bands at 307 k-points): 9 s on 16 vCPUs (Intel Xeon).", "r²SCAN single point with density of states (8 atoms, 180 k-points, 1,440-point k-mesh for the density of states): 8 s on 16 vCPUs (Intel Xeon).", "r²SCAN+SOC single point with density of states (8 atoms, 180 k-points, 1,440-point k-mesh for the density of states): 13 s on 16 vCPUs (Intel Xeon).", "Together these used 18 vCPU-minutes."]}}